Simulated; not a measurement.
{"formula": "NaAlSi3O8", "space_group": "P-1", "property": "Bader charges", "method": {"name": "r²SCAN, with Bader's analysis of the density", "program": "our DFT code", "known_error": "In our tests on over 100 crystals, our DFT code's and VASP's mean charges of an element differed by 0.01 e in the median, and by about 0.3 e at most, in perchlorates, where our DFT code's match a calculation with all the electrons."}, "notes": ["A Bader charge is not an oxidation state: in a salt it's usually smaller, and in an alloy it also counts how the atoms share the space.", "Our own script averages the atoms' charges, and gives any maximum of the density on a bond between two like atoms of a non-metal or metalloid to those atoms.", "The remaining notes are on the crystal's structure and ground state.", "The gap in r²SCAN is typically 20 to 30% too narrow, by our tests."], "values": {"mean_charges_e": {"Na": 0.91, "Al": 2.58, "Si": 3.35, "O": -1.69}, "mean_basin_volumes_Å3": {"Na": 9.3, "Al": 3.5, "Si": 2.7, "O": 18.1}}, "structure": {"cell": {"a": 7.174, "b": 7.429, "c": 7.714, "alpha": 115.16, "beta": 107.47, "gamma": 100.48}, "sites": [["Na", "2i", 0.1448, 0.2747, 0.2521], ["Al", "2i", 0.2077, 0.842, 0.1764], ["Si", "2i", 0.237, 0.1823, 0.8252], ["Si", "2i", 0.3123, 0.5807, 0.7996], ["Si", "2i", 0.3595, 0.7965, 0.5599], ["O", "2i", 0.0338, 0.1225, 0.8656], ["O", "2i", 0.1898, 0.7063, 0.9198], ["O", "2i", 0.2245, 0.3288, 0.7176], ["O", "2i", 0.2599, 0.9683, 0.6704], ["O", "2i", 0.2679, 0.7081, 0.3108], ["O", "2i", 0.278, 0.5902, 0.5848], ["O", "2i", 0.3892, 0.1025, 0.3198], ["O", "2i", 0.4376, 0.317, 0.0538]], "relaxed_in": "r²SCAN", "starting_structure": "a measured one from the Crystallography Open Database"}, "ground_state": {"method": "r²SCAN", "program": "our DFT code", "energy_above_hull_meV_per_atom": 0, "magnetic_order": "none"}, "run_times": {"this_property": ["Our DFT code, r²SCAN single point with Bader charges (26 atoms, 150 k-points): 22 s on 16 vCPUs (AMD EPYC)."]}}